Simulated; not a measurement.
{"formula": "In3MoO7", "space_group": "P2_1", "property": "relaxed structure and formation energy", "method": {"name": "r²SCAN+U (U = 2.7 eV on Mo)", "program": "dft", "known_error": "On oxides and halides with a U in our tests, it missed measured formation enthalpies by 0.03 eV per atom and volumes by 1% on average. Its competing phases and elements may have used any of our builds. Put on one zero, their energies agreed within 0.13 meV per atom in nine of ten, but about one magnetic run in fifty ended in another state."}, "notes": ["The hull is built from a list of measured and predicted phases of these elements, in the same method. Most of those were relaxed by a learned potential and then loosely by DFT, which in a few left the potential's cell as it was.", "The energies of the metals with a U, and of O₂, F₂ and Cl₂, each have a shift that is fitted to measured formation enthalpies.", "A label such as In1 counts that element's sites, in the structure's order.", "The formation energy is relative to tetragonal In, Mo's fitted energy and O₂'s fitted energy.", "Our list of phases has no other structure of this formula, so none was compared.", "The gap in r²SCAN+U may be too narrow, but a U on Mo or W can also open a gap in a crystal that is really a metal.", "r²SCAN+U can choose the wrong magnetic order, or give one to a crystal that really has none.", "A U can give moments to a compound with one d electron that really has none, as it does the metal SrVO₃, and VO₂, whose ions really pair.", "With a U, an order of the d orbitals can distort a crystal far more than it really does."], "caution": "Some of these results are doubtful; see the notes after them.", "values": {"formation_energy_eV_per_atom": -1.876, "energy_above_hull_meV_per_atom": 81, "band_gap_eV": 1.17, "gap_is_direct": false, "least_direct_gap_eV": 1.58, "density_g_per_cm3": 6.87, "volume_Å3_per_atom": 12.13, "magnetic_order": "ferromagnetic", "kind_of_order_is_decided_in_this_method": false, "net_moment_μB_per_formula_unit": 1.0, "dimensions_of_bonding": 3, "is_polar": true, "nearest_neighbours_Å": {"Mo–O": 1.81, "In–O": 2.1}, "neighbours": {"In1": "7 O at 2.19 to 2.42 Å", "In2": "7 O at 2.10 to 2.41 Å", "In3": "7 O at 2.22 to 2.57 Å", "Mo": "6 O at 1.81 to 2.13 Å [MoO₆ octahedron, uneven bonds, angles 78 to 102°]", "O1": "2 Mo at 1.95 and 2.01 Å (133° apart) and 2 In at 2.28 and 2.39 Å", "O2 and O3": "1 Mo at 2.00 to 2.13 Å and 3 In at 2.20 to 2.42 Å", "O4": "1 Mo at 1.81 Å and 2 In at 2.11 and 2.41 Å", "O5": "1 Mo at 1.87 Å and 3 In (1 at 2.16, 1 at 2.31 and 1 at 2.57 Å)", "O6 and O7": "4 In at 2.10 to 2.33 Å"}, "shortest_distances_of_other_pairs_Å": {"In–Mo": 3.28, "In–In": 3.42, "Mo–Mo": 3.62}, "lowest_mixture_of_other_formulas": [{"formula": "In2O3", "space_group": "Ia-3", "share_of_atoms": 0.606, "formation_energy_eV_per_atom": -1.94, "structure_is_from": "the Materials Project"}, {"formula": "In2Mo3O12", "space_group": "P2_1/c", "share_of_atoms": 0.258, "formation_energy_eV_per_atom": -1.947, "structure_is_from": "the Materials Project"}, {"formula": "MoO2", "space_group": "P4_2/mnm", "share_of_atoms": 0.136, "formation_energy_eV_per_atom": -2.052, "structure_is_from": "the Materials Project"}], "energy_above_that_mixture_meV_per_atom": 81}, "structure": {"cell": {"a": 6.093, "b": 7.248, "c": 6.379, "beta": 108.63}, "sites": [["In", "2a", 0.0024, 0, 0.0234], ["In", "2a", 0.4616, 0.9893, 0.5022], ["In", "2a", 0.488, 0.25, 0.9779], ["Mo", "2a", 0.0016, 0.7556, 0.5032], ["O", "2a", 0.0684, 0.0001, 0.4133], ["O", "2a", 0.1045, 0.2291, 0.8473], ["O", "2a", 0.1137, 0.7788, 0.8334], ["O", "2a", 0.2871, 0.6898, 0.4997], ["O", "2a", 0.3188, 0.2743, 0.5548], ["O", "2a", 0.3809, 0.0032, 0.1576], ["O", "2a", 0.3875, 0.4919, 0.1466]], "relaxed_in": "r²SCAN+U (U = 2.7 eV on Mo)", "before_relaxation": {"source": "a calculated one from the Alexandria database", "space_group": "C222_1", "cell": {"a": 7.494, "b": 10.368, "c": 7.256}, "sites": [["In", "4a", 0.0423, 0, 0], ["In", "8c", 0.2373, 0.2625, 0.7545], ["Mo", "4a", 0.5077, 0, 0], ["O", "4b", 0, 0.1297, 0.25], ["O", "4b", 0, 0.5699, 0.25], ["O", "4b", 0, 0.8605, 0.25], ["O", "8c", 0.1844, 0.3671, 0.0318], ["O", "8c", 0.2048, 0.3759, 0.4758]]}}, "notes_on_the_results": {"notes": ["DFT took every step of the relaxation. Its relaxation looked for no distortion of lower symmetry, except any that an order of spins or orbitals brings. A separate calculation of its harmonic phonons, in the same method, gave an imaginary mode. That may mean that the crystal would distort at 0 K, but in a metal or a magnet it can also be only an error of that calculation. These values are for the structure as given.", "The crystal's relaxation began in space group C222_1 with 22 atoms in the primitive cell, and didn't keep that symmetry.", "Through its 7 O, In1 shares edges with 7 In and 2 Mo, and corners with 1 In and 2 Mo. Through its 7 O, In2 shares edges with 5 In and 2 Mo, and corners with 3 In and 2 Mo. Through its 7 O, In3 shares edges with 8 In and 1 Mo, and corners with 2 In and 1 Mo. Through its 6 O, Mo shares edges with 5 In, and corners with 5 In and 2 Mo (Mo–O–Mo 133°).", "The magnetic order is undecided, since an order that lay near or below parallel spins in rougher runs has no final run on this structure.", "Occupations of the d shells' natural orbitals, out of 1 for each spin, with U = 2.7 eV on Mo: Mo, majority 0.96, 0.42, 0.38, 0.34, 0.32 and minority 0.39, 0.37, 0.29, 0.27, 0.17.", "The electrons with a U may settle in several states, and this is the lowest that a search found in this cell. The orbitals with a U have less symmetry than the starting structure, and the atoms were free to follow.", "The band gap runs from the top of the valence bands at a point near k = (0.29, 0.22, 0.18) in the majority spin to the bottom of the conduction bands at Γ in the other. The least direct gap within one spin lies at Γ. Here k is in the reciprocal axes of the conventional cell."]}, "run_times": {"relaxation_and_ground_state": ["The learned potential PET-MAD, first guess at the structure, which DFT may not use (22 atoms): 15 s on 4 vCPUs (Intel Xeon).", "r²SCAN+U single point, 15 runs (22 atoms): from 14 s (72 k-points, light settings) to 56 s (36 k-points, spin-polarised) on 4 vCPUs (AMD EPYC), summing to 7.3 min.", "r²SCAN+U single point, 88 runs (spin-polarised): from 10 s (22 atoms, 48 k-points, light settings) to 2.8 min (44 atoms, 84 k-points) on 16 vCPUs, summing to 42 min.", "r²SCAN+U search for the lowest filling of the orbitals, 5 runs (22 atoms, 8 k-points, spin-polarised, light settings): 65 s to 7.4 min each on 4 vCPUs (AMD EPYC), summing to 14 min.", "r²SCAN+U search for the lowest filling of the orbitals, 2 runs (44 atoms, 6 k-points, spin-polarised, light settings): 23 to 31 s each on 16 vCPUs (AMD EPYC).", "r²SCAN+U relaxation, 25 runs (spin-polarised): from 17 s (22 atoms, 72 k-points, 2 steps) to 13 min (44 atoms, 40 k-points, 22 steps) on 16 vCPUs (AMD EPYC), summing to 62 min.", "r²SCAN+U single point with band energies, 3 runs (22 atoms, 144 k-points, spin-polarised): from 42 s (bands at 15 k-points) to 79 s (bands at 155 k-points) on 16 vCPUs (AMD EPYC), summing to 2.9 min.", "Together these used 30 vCPU-hours."]}}